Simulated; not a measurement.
{"material": "amorphous SiO₂/largely crystalline HfO₂ with an oxide layer of 50% Ba and 50% In, at 3.6×10¹⁴ cations/cm²", "family": "thinner and thicker dipole layers between amorphous silica and largely crystalline hafnia", "design": {"dopant": "Ba", "codopant": "In", "share": 50, "cations": 4}, "added_cations_1e14_per_cm2": {"Ba": 1.81, "In": 1.81}, "method": "Learned potentials made this structure. NEP89 quenched the two films, and PET-MAD relaxed them, and then, with every mass set to 25 u, melted the middle of the stack at 5000 K, held it at 3200 K for 4.5 ps, cooled it to 1400 K in 9 ps and then to 100 K, and relaxed it. r²SCAN at 500 eV (PAW, Γ point, dipole correction) then relaxed it for up to 12 steps, towards 0.12 eV/Å. Atoms tagged 0 stayed where the potentials put them, and those tagged 2 moved as one body. The undoped stacks' and crystalline oxides' values were calculated beforehand in the DFT code, with the same PAW files. A threshold shift is the vacuum step of a blank, which is the same stack with a layer of HfO₂, less this stack's. The blank's layer has as many cations as this one. What HSE06 adds to the blank is taken from a blank with eight. No cell was tested for whether bonds still join the silica to the hafnia.", "check_against_measurements": "At this dose the method failed its check. With La, Al and Y, mean shifts from the blank were 0.165 V off, where predicting no shift gives 0.166, though the three came out in the measured order. From the stack with no layer, which wasn't the check's zero, they were 0.05 V off. The measured values were interpolated or scaled from other doses, and the other elements and quantities are unchecked at this one. No measured shift was compared for Ba. No measured shift was compared for In.", "limits": "There is no silicon channel, gate metal or fixed charge, and the layer was put at the interface by hand. The potentials have no explicit long-range electrostatics. PET-MAD's energies favour large dipoles more than r²SCAN's do, so it probably exaggerates differences between layers. The slab's free faces can set its gap. The melt's height is fixed by an assumed volume for each oxide, which the added thickness mostly repeats.", "note": "This is one small glass. Its step scatters from glass to glass by 0.6 to 1.2 V, depending on the layer, so only the mean of many is a prediction. A state's shares are as the DFT code divides it among the atoms, and another division would give other shares.", "zero_of_the_shifts": "The blank only adds HfO₂ to HfO₂, which should shift nothing, yet its vacuum step lies 0.21 ± 0.05 V from that of the stack with no layer, for an unknown cause. So the zero of these shifts is unsure by about that much, and those from the blank were mostly more negative than the measured ones.", "threshold_shift_of_all_cells_V": {"mean": -0.468, "standard_error": 0.082, "cells": 128, "mean_from_the_stack_with_no_layer": -0.255}, "r2SCAN": {"vacuum_step_hafnia_less_silica_eV": -1.721, "slab_gap_eV": 3.472, "highest_filled_state_shares": {"Si": 0.03, "O": 0.95, "Hf": 0.01, "In": 0.01, "Ba": 0.0}, "lowest_empty_state_shares": {"Si": 0.03, "O": 0.52, "Hf": 0.06, "In": 0.39, "Ba": 0.01}, "threshold_shift_V": 0.135, "largest_force_left_eV_per_angstrom": 0.1, "dopants": {"Ba": {"effective_coordination_number": 5.31, "oxygen_bond_angstrom": 2.729, "share_of_its_oxygens_on_Si": 0.55, "share_of_its_oxygens_on_Hf": 0.64}, "In": {"effective_coordination_number": 4.3, "oxygen_bond_angstrom": 2.105, "share_of_its_oxygens_on_Si": 0.71, "share_of_its_oxygens_on_Hf": 0.43}}, "Si_O_Si_bridges": 43, "oxygens_on_one_Si": 10, "O_O_bonds": 0}, "structure_from_the_learned_potentials": {"cell_angstrom": [10.5, 10.5, 28.0], "elements": "Si Si Si Si O Si O O O O O O O O Si O Si O O O O Si Si O Si O Si Si O Si O Si O O Si O O Si Si O Si O O O Si O Si O O O O O O O O Si O O O Si O O O O O O Si O O O Si O O O O Hf Hf Hf O O Hf O Hf O Hf O O Hf O O Hf Hf O O Hf Hf O O Hf Hf O O O O Hf O O Hf O Hf O O Hf O O O O O O O Hf O O O O Hf Hf O O O O O Hf Hf O O O O O O O O Hf Hf In In O O O Ba O O Ba", "tags": "101101010100101010011001100100000010100100011100110111110010110101011110122222222111122111122121111111221112212121212212111211212211122212122222111111111", "positions_angstrom": [[7.336, 8.688, 14.067], [0.029, 0.477, 6.462], [4.312, 1.141, 11.259], [1.401, 1.02, 10.109], [0.359, 4.674, 5.822], [9.309, 2.503, 11.296], [9.82, 3.483, 7.844], [8.466, 1.251, 11.947], [0.684, 6.24, 8.032], [7.467, 9.322, 12.551], [0.181, 1.954, 5.81], [3.672, 9.9, 8.114], [0.387, 7.34, 10.397], [10.15, 7.222, 5.833], [4.508, 3.788, 9.76], [7.643, 7.976, 5.911], [10.398, 6.064, 9.431], [6.54, 6.491, 7.709], [8.519, 3.264, 5.542], [4.82, 10.356, 10.396], [6.875, 4.852, 14.907], [5.299, 6.483, 8.721], [2.772, 0.63, 7.512], [0.386, 3.889, 14.784], [8.696, 10.108, 11.802], [7.267, 3.893, 7.764], [9.726, 9.904, 8.982], [1.904, 4.685, 11.069], [4.418, 3.445, 8.213], [9.18, 8.419, 6.338], [9.658, 9.838, 5.662], [4.358, 3.107, 6.642], [4.987, 6.878, 5.63], [2.139, 1.494, 8.74], [0.155, 4.441, 13.296], [1.559, 10.446, 6.67], [1.906, 8.066, 12.728], [0.732, 6.16, 6.402], [6.57, 6.749, 6.121], [5.181, 7.968, 9.363], [3.713, 6.039, 6.293], [9.44, 8.628, 7.957], [3.912, 6.239, 7.897], [5.037, 2.494, 10.601], [4.121, 9.189, 9.525], [0.511, 4.784, 10.234], [8.556, 4.02, 8.719], [9.779, 0.637, 7.906], [4.632, 1.098, 12.801], [2.047, 2.789, 16.561], [2.232, 6.563, 5.9], [0.238, 1.974, 10.716], [5.325, 5.229, 9.816], [10.077, 9.687, 12.487], [8.44, 3.156, 10.084], [5.934, 6.17, 15.036], [7.074, 5.351, 5.471], [8.817, 5.601, 9.042], [9.503, 3.535, 12.527], [9.993, 3.36, 6.233], [4.273, 6.002, 15.032], [2.622, 1.038, 11.201], [3.708, 4.437, 5.945], [0.674, 10.096, 9.744], [3.584, 1.677, 6.554], [1.57, 4.015, 12.504], [7.146, 3.866, 6.139], [2.981, 3.839, 10.271], [2.815, 8.588, 10.28], [8.629, 9.868, 10.166], [1.878, 7.598, 11.141], [5.812, 2.971, 5.909], [3.828, 2.926, 18.331], [0.555, 6.787, 22.477], [7.558, 6.786, 22.47], [4.058, 0.168, 20.999], [5.807, 2.832, 22.099], [7.558, 0.169, 21.001], [5.808, 4.303, 20.707], [9.31, 6.831, 20.514], [9.307, 2.832, 22.106], [6.957, 9.92, 15.069], [7.569, 9.962, 17.002], [6.286, 6.43, 16.641], [0.426, 9.586, 17.089], [5.809, 6.83, 20.514], [9.308, 4.303, 20.715], [3.753, 4.004, 16.448], [3.984, 9.377, 15.211], [4.118, 5.679, 18.858], [4.274, 9.833, 17.094], [7.558, 5.417, 20.996], [7.554, 3.98, 22.527], [0.553, 5.556, 18.893], [0.558, 5.419, 21.002], [7.579, 4.557, 17.016], [9.038, 3.157, 16.683], [7.608, 0.495, 18.814], [0.414, 4.137, 16.768], [2.192, 1.671, 18.337], [2.258, 0.103, 16.963], [5.739, 3.693, 17.025], [2.304, 1.583, 20.517], [2.306, 9.556, 20.715], [9.213, 1.858, 18.359], [0.486, 0.333, 18.846], [3.733, 7.976, 17.821], [0.556, 0.17, 21.002], [5.809, 1.58, 20.516], [5.614, 7.026, 18.412], [2.304, 6.834, 20.518], [0.464, 2.891, 18.463], [4.058, 5.418, 20.998], [4.104, 3.017, 14.884], [4.059, 6.784, 22.472], [6.21, 7.477, 14.096], [9.307, 9.554, 20.71], [4.058, 3.977, 22.525], [4.034, 0.444, 18.879], [5.808, 9.552, 20.71], [5.712, 2.109, 18.439], [5.784, 0.835, 16.88], [7.539, 5.926, 18.776], [0.557, 1.537, 22.477], [9.395, 0.482, 16.75], [9.487, 6.871, 18.405], [2.307, 2.831, 22.102], [8.671, 8.068, 14.68], [7.556, 9.228, 22.527], [0.554, 9.229, 22.528], [6.062, 8.878, 17.836], [8.953, 8.573, 17.535], [2.308, 6.615, 18.382], [2.306, 8.082, 22.104], [4.058, 9.226, 22.526], [0.558, 3.98, 22.529], [0.816, 8.01, 18.264], [7.558, 1.537, 22.476], [2.147, 5.428, 16.761], [4.057, 1.535, 22.471], [2.308, 4.304, 20.713], [9.307, 1.583, 20.52], [5.808, 8.08, 22.099], [9.306, 8.081, 22.1], [10.42, 7.992, 13.679], [3.006, 7.732, 14.589], [7.539, 3.097, 18.643], [10.423, 5.999, 13.167], [9.409, 5.671, 16.837], [2.376, 1.422, 14.105], [1.113, 8.521, 15.405], [2.585, 6.144, 11.186], [6.406, 2.12, 14.214]]}, "structure_after_r2SCAN": {"cell_angstrom": [10.5, 10.5, 28.0], "elements": "Si Si Si Si O Si O O O O O O O O Si O Si O O O O Si Si O Si O Si Si O Si O Si O O Si O O Si Si O Si O O O Si O Si O O O O O O O O Si O O O Si O O O O O O Si O O O Si O O O O Hf Hf Hf O O Hf O Hf O Hf O O Hf O O Hf Hf O O Hf Hf O O Hf Hf O O O O Hf O O Hf O Hf O O Hf O O O O O O O Hf O O O O Hf Hf O O O O O Hf Hf O O O O O O O O Hf Hf In In O O O Ba O O Ba", "tags": "101101010100101010011001100100000010100100011100110111110010110101011110122222222111122111122121111111221112212121212212111211212211122212122222111111111", "positions_angstrom": [[7.003, 8.812, 13.834], [0.029, 0.477, 6.462], [4.244, 1.158, 11.253], [1.349, 1.044, 10.09], [0.359, 4.674, 5.822], [9.217, 2.511, 11.248], [9.82, 3.483, 7.844], [8.296, 1.32, 11.875], [0.684, 6.24, 8.032], [7.194, 9.418, 12.321], [0.181, 1.954, 5.81], [3.672, 9.9, 8.114], [0.319, 7.4, 10.324], [10.15, 7.222, 5.833], [4.486, 3.808, 9.758], [7.643, 7.976, 5.911], [10.374, 6.088, 9.409], [6.54, 6.491, 7.709], [8.519, 3.264, 5.542], [4.758, 10.367, 10.414], [6.526, 5.112, 14.692], [5.299, 6.483, 8.721], [2.772, 0.63, 7.512], [0.049, 4.225, 14.674], [8.488, 10.189, 11.704], [7.267, 3.893, 7.764], [9.726, 9.904, 8.982], [1.869, 4.758, 11.072], [4.418, 3.445, 8.213], [9.18, 8.419, 6.338], [9.658, 9.838, 5.662], [4.358, 3.107, 6.642], [4.987, 6.878, 5.63], [2.139, 1.494, 8.74], [-0.034, 4.594, 13.136], [1.559, 10.446, 6.67], [1.668, 8.2, 12.652], [0.732, 6.16, 6.402], [6.57, 6.749, 6.121], [5.163, 7.969, 9.367], [3.713, 6.039, 6.293], [9.44, 8.628, 7.957], [3.912, 6.239, 7.897], [4.982, 2.507, 10.609], [4.099, 9.186, 9.529], [0.5, 4.815, 10.204], [8.556, 4.02, 8.719], [9.779, 0.637, 7.906], [4.508, 1.132, 12.801], [1.663, 3.123, 16.37], [2.232, 6.563, 5.9], [0.161, 1.974, 10.701], [5.329, 5.232, 9.818], [9.83, 9.788, 12.461], [8.359, 3.147, 10.042], [5.563, 6.407, 14.816], [7.074, 5.351, 5.471], [8.817, 5.601, 9.042], [9.382, 3.574, 12.441], [9.993, 3.36, 6.233], [3.912, 6.189, 14.88], [2.553, 1.08, 11.187], [3.708, 4.437, 5.945], [0.65, 10.1, 9.767], [3.584, 1.677, 6.554], [1.439, 4.107, 12.495], [7.146, 3.866, 6.139], [2.972, 3.916, 10.306], [2.776, 8.602, 10.254], [8.556, 9.937, 10.082], [1.777, 7.668, 11.106], [5.812, 2.971, 5.909], [3.453, 3.224, 18.102], [0.131, 7.12, 22.226], [7.134, 7.12, 22.219], [3.634, 0.501, 20.748], [5.383, 3.166, 21.849], [7.133, 0.503, 20.75], [5.383, 4.636, 20.456], [8.886, 7.165, 20.263], [8.882, 3.165, 21.856], [6.697, 10.073, 14.827], [7.163, 10.257, 16.769], [5.929, 6.732, 16.402], [0.018, 9.891, 16.866], [5.384, 7.164, 20.263], [8.884, 4.637, 20.465], [3.378, 4.297, 16.186], [3.588, 9.668, 14.99], [3.692, 6.007, 18.616], [3.877, 10.134, 16.865], [7.134, 5.751, 20.746], [7.129, 4.313, 22.276], [0.149, 5.867, 18.627], [0.134, 5.753, 20.752], [7.196, 4.863, 16.797], [8.664, 3.47, 16.473], [7.18, 0.822, 18.574], [0.036, 4.48, 16.626], [1.802, 1.991, 18.093], [1.851, 0.411, 16.719], [5.357, 3.997, 16.804], [1.88, 1.917, 20.266], [1.882, 9.889, 20.465], [8.816, 2.166, 18.118], [0.069, 0.643, 18.6], [3.333, 8.261, 17.506], [0.131, 0.503, 20.752], [5.385, 1.914, 20.266], [5.211, 7.321, 18.16], [1.88, 7.168, 20.268], [0.066, 3.195, 18.273], [3.633, 5.752, 20.747], [3.787, 3.242, 14.693], [3.635, 7.118, 22.222], [5.771, 7.706, 13.862], [8.882, 9.888, 20.46], [3.634, 4.311, 22.274], [3.625, 0.745, 18.629], [5.384, 9.886, 20.459], [5.335, 2.408, 18.183], [5.404, 1.119, 16.603], [7.124, 6.246, 18.543], [0.133, 1.871, 22.227], [8.978, 0.789, 16.513], [9.074, 7.199, 18.162], [1.883, 3.165, 21.852], [8.28, 8.041, 14.392], [7.132, 9.562, 22.276], [0.13, 9.563, 22.277], [5.656, 9.177, 17.624], [8.551, 8.875, 17.256], [1.897, 6.951, 18.128], [1.882, 8.416, 21.853], [3.634, 9.56, 22.276], [0.133, 4.314, 22.279], [0.391, 8.343, 18.08], [7.133, 1.871, 22.225], [1.76, 5.788, 16.502], [3.632, 1.869, 22.221], [1.883, 4.638, 20.463], [8.883, 1.916, 20.269], [5.384, 8.414, 21.849], [8.882, 8.415, 21.849], [10.113, 8.05, 13.54], [2.66, 7.94, 14.526], [7.147, 3.416, 18.42], [10.205, 6.124, 12.837], [9.006, 5.99, 16.618], [2.16, 1.52, 13.946], [0.732, 8.695, 15.281], [2.505, 6.226, 11.227], [6.189, 2.424, 14.048]]}, "run_times": ["melt and quench of 2 cells with the learned potential PET-MAD, 64 runs (153 atoms): 2,117 to 4,718 s each on 4 vCPUs (AMD EPYC, Intel Xeon).", "r²SCAN relaxation, 128 runs (153 atoms): 93 to 873 s each on 16 vCPUs (AMD EPYC, Intel Xeon).", "HSE06 single point, 4 runs (153 atoms): 339 to 853 s each on 16 vCPUs (AMD EPYC, Intel Xeon)."]}